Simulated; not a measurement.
{"formula": "WSe6ICl6", "space_group": "P-1", "property": "infrared spectrum", "method": {"name": "r²SCAN+U+rVV10 (U = 3 eV on W), from the harmonic vibrations at Γ and the Born charges, with those charges from Berry phases, and with the electronic permittivity in HSE06", "program": "dft", "known_error": "In our tests of r²SCAN on 200 measured infrared and Raman lines of 41 crystals, half of the frequencies were within 1.6% and nine in ten within 7%, soft ones worst, but no intensity was compared with a measurement; none of those tests was on a magnet."}, "notes": ["In our tests HSE06's electronic permittivity was 5% below the measured one in MnO, and 7 to 25% below PBEsol+U's in four oxides.", "By symmetry, the optical modes are 18Ag, seen in Raman spectra alone; and 21Au, seen in infrared spectra alone.", "Only a few kinds of bond are examined in naming a mode's motion, so it may also stretch others.", "The lines are at their harmonic, transverse frequencies. Stability away from Γ wasn't calculated. Intensities are areas, averaged over directions and for a mole of the formula as it's written. A relative one has the largest as 100, and is null where symmetry forbids the line. Only the main shares of the kinetic energy are given.", "The values leave out spin–orbit coupling.", "The remaining notes are on the crystal's structure and ground state.", "The magnetic orders were compared without spin–orbit coupling, which is strong on W, and can change which is lowest.", "r²SCAN+U+rVV10 can choose the wrong magnetic order, or give one to a crystal that really has none.", "A U can give moments to a compound with one d electron that really has none, as it does the metal SrVO₃, and VO₂, whose ions really pair."], "caution": "Some of these results are doubtful; see the notes after them.", "values": {"infrared_active_lines": 21, "strongest_line_cm-1": 310, "its_intensity_km_per_mol": 646, "total_intensity_km_per_mol": 2437, "highest_polar_longitudinal_frequency_cm-1": 339, "lines": [{"frequency_cm-1": 39, "symmetry": "Au", "relative_intensity": 10, "raman_active": false, "kinetic_energy": "Cl 31%, I 26%, W 22%"}, {"frequency_cm-1": 43, "symmetry": "Ag", "relative_intensity": null, "raman_active": true, "kinetic_energy": "Se 92%"}, {"frequency_cm-1": 48, "symmetry": "Au", "relative_intensity": 2, "raman_active": false, "kinetic_energy": "W 29%, Cl 27%, Se 24%"}, {"frequency_cm-1": 52, "symmetry": "Au", "relative_intensity": 4, "raman_active": false, "kinetic_energy": "I 48%, Se 21%, W 16%"}, {"frequency_cm-1": 53, "symmetry": "Ag", "relative_intensity": null, "raman_active": true, "kinetic_energy": "Cl 61%, Se 39%"}, {"frequency_cm-1": 63, "symmetry": "Au", "relative_intensity": 7, "raman_active": false, "kinetic_energy": "Se 53%, Cl 21%, W 20%"}, {"frequency_cm-1": 66, "symmetry": "Ag", "relative_intensity": null, "raman_active": true, "kinetic_energy": "Se 66%, Cl 34%"}, {"frequency_cm-1": 71, "symmetry": "Ag", "relative_intensity": null, "raman_active": true, "kinetic_energy": "Cl 93%"}, {"frequency_cm-1": 79, "symmetry": "Au", "relative_intensity": 0, "raman_active": false, "kinetic_energy": "Se 50%, I 47%"}, {"frequency_cm-1": 87, "symmetry": "Ag", "relative_intensity": null, "raman_active": true, "kinetic_energy": "Cl 73%, Se 27%"}, {"frequency_cm-1": 91, "symmetry": "Ag", "relative_intensity": null, "raman_active": true, "kinetic_energy": "Se 83%, Cl 17%"}, {"frequency_cm-1": 91, "symmetry": "Au", "relative_intensity": 15, "raman_active": false, "kinetic_energy": "I 65%, Se 32%"}, {"frequency_cm-1": 102, "symmetry": "Au", "relative_intensity": 1, "raman_active": false, "kinetic_energy": "Cl 88%"}, {"frequency_cm-1": 104, "symmetry": "Ag", "relative_intensity": null, "raman_active": true, "kinetic_energy": "Se 94%"}, {"frequency_cm-1": 111, "symmetry": "Au", "relative_intensity": 2, "raman_active": false, "kinetic_energy": "Cl 97%"}, {"frequency_cm-1": 115, "symmetry": "Ag", "relative_intensity": null, "raman_active": true, "kinetic_energy": "Se 92%"}, {"frequency_cm-1": 115, "symmetry": "Au", "relative_intensity": 3, "raman_active": false, "kinetic_energy": "Se 74%, I 21%"}, {"frequency_cm-1": 122, "symmetry": "Au", "relative_intensity": 6, "raman_active": false, "kinetic_energy": "Se 78%, I 16%"}, {"frequency_cm-1": 128, "symmetry": "Au", "relative_intensity": 4, "raman_active": false, "kinetic_energy": "Cl 85%"}, {"frequency_cm-1": 155, "symmetry": "Au", "relative_intensity": 15, "raman_active": false, "kinetic_energy": "Cl 70%, W 28%"}, {"frequency_cm-1": 160, "symmetry": "Au", "relative_intensity": 15, "raman_active": false, "kinetic_energy": "Cl 62%, W 32%"}, {"frequency_cm-1": 163, "symmetry": "Ag", "relative_intensity": null, "raman_active": true, "kinetic_energy": "Se 100%"}, {"frequency_cm-1": 168, "symmetry": "Ag", "relative_intensity": null, "raman_active": true, "kinetic_energy": "Cl 99%"}, {"frequency_cm-1": 171, "symmetry": "Au", "relative_intensity": 12, "raman_active": false, "kinetic_energy": "Se 45%, Cl 41%"}, {"frequency_cm-1": 183, "symmetry": "Au", "relative_intensity": 9, "raman_active": false, "kinetic_energy": "Se 47%, Cl 42%"}, {"frequency_cm-1": 187, "symmetry": "Ag", "relative_intensity": null, "raman_active": true, "kinetic_energy": "Cl 99%"}, {"frequency_cm-1": 187, "symmetry": "Ag", "relative_intensity": null, "raman_active": true, "kinetic_energy": "Cl 100%"}, {"frequency_cm-1": 193, "symmetry": "Au", "relative_intensity": 0, "raman_active": false, "kinetic_energy": "Se 96%", "motion": "stretches Se–Se"}, {"frequency_cm-1": 213, "symmetry": "Ag", "relative_intensity": null, "raman_active": true, "kinetic_energy": "Se 99%", "motion": "stretches Se–Se"}, {"frequency_cm-1": 231, "symmetry": "Au", "relative_intensity": 5, "raman_active": false, "kinetic_energy": "Se 97%", "motion": "stretches Se–Se"}, {"frequency_cm-1": 239, "symmetry": "Ag", "relative_intensity": null, "raman_active": true, "kinetic_energy": "Se 100%", "motion": "stretches Se–Se"}, {"frequency_cm-1": 272, "symmetry": "Ag", "relative_intensity": null, "raman_active": true, "kinetic_energy": "Cl 85%, Se 15%", "motion": "stretches W–Cl"}, {"frequency_cm-1": 273, "symmetry": "Au", "relative_intensity": 2, "raman_active": false, "kinetic_energy": "Se 98%", "motion": "stretches Se–Se"}, {"frequency_cm-1": 279, "symmetry": "Ag", "relative_intensity": null, "raman_active": true, "kinetic_energy": "Se 84%, Cl 16%", "motion": "stretches Se–Se"}, {"frequency_cm-1": 304, "symmetry": "Au", "relative_intensity": 94, "raman_active": false, "kinetic_energy": "Cl 80%, W 18%", "motion": "stretches W–Cl"}, {"frequency_cm-1": 310, "symmetry": "Ag", "relative_intensity": null, "raman_active": true, "kinetic_energy": "Cl 98%", "motion": "stretches W–Cl"}, {"frequency_cm-1": 310, "symmetry": "Au", "relative_intensity": 100, "raman_active": false, "kinetic_energy": "Cl 81%, W 18%", "motion": "stretches W–Cl"}, {"frequency_cm-1": 315, "symmetry": "Au", "relative_intensity": 71, "raman_active": false, "kinetic_energy": "Cl 78%, W 21%", "motion": "stretches W–Cl"}, {"frequency_cm-1": 374, "symmetry": "Ag", "relative_intensity": null, "raman_active": true, "kinetic_energy": "Cl 100%", "motion": "stretches W–Cl"}]}, "structure": {"cell": {"a": 6.666, "b": 7.407, "c": 8.014, "alpha": 92.51, "beta": 98.06, "gamma": 95.83}, "sites": [["W", "1a", 0, 0, 0], ["Se", "2i", 0.3533, 0.7215, 0.6235], ["Se", "2i", 0.4366, 0.4822, 0.2274], ["Se", "2i", 0.4762, 0.2449, 0.62], ["I", "1g", 0, 0.5, 0.5], ["Cl", "2i", 0.0841, 0.0131, 0.2939], ["Cl", "2i", 0.1244, 0.7181, 0.983], ["Cl", "2i", 0.3237, 0.1439, 0.9735]], "relaxed_in": "r²SCAN+U+rVV10 (U = 3 eV on W)", "starting_structure": "a calculated one from the Materials Project"}, "ground_state": {"method": "r²SCAN+U+rVV10", "program": "dft", "energy_above_hull_meV_per_atom": 0, "magnetic_order": "ferromagnetic", "kind_of_order_is_decided_in_this_method": false}, "notes_on_the_results": {"notes": ["The second strongest line, at 304 cm⁻¹, is 94% as strong as the strongest, so a small error could make them change places.", "The Born charges, as means over directions and each element's atoms, are 6.03 for W, 0.18 for Se, 1.27 for I and −1.40 for Cl. A line's dipole needn't follow from the mean Born charges, since their principal values run from −1.49 to 1.15 for Se, from −0.28 to 4.30 for I and from −3.03 to −0.51 for Cl.", "The remaining notes are on the crystal's structure and ground state.", "The magnetic order is undecided, since the lowest states are too close to rank with confidence.", "The gap depends on the order: in r²SCAN+U+rVV10 and on the same k-points, another state, with opposed spins and no net moment, has a gap that is 0.17 eV wider.", "The gap in r²SCAN+U+rVV10 may be too narrow, but a U on Mo or W can also open a gap in a crystal that is really a metal."]}, "run_times": {"this_property": ["r²SCAN+U+rVV10 finite-difference Γ-point phonons with their ground state (14 atoms, 60 k-points, spin-polarised): 13 min on 16 vCPUs (AMD EPYC).", "r²SCAN+U+rVV10 single point with Berry-phase polarisation, 43 runs (14 atoms, 150 k-points, spin-polarised): 35 to 86 s each on 16 vCPUs (AMD EPYC), summing to 48 min.", "HSE06 single point (14 atoms, 24 k-points, spin-polarised): 12 min on 16 vCPUs (AMD EPYC).", "HSE06 DFPT permittivity and Born charges with their ground state (14 atoms, 24 k-points, further k-points of its own for the field's response, spin-polarised): 25 min on 32 vCPUs (AMD EPYC).", "Together these used 33 vCPU-hours."]}}